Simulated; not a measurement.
{"formula": "Pt3Cu4", "space_group": "R-3", "property": "orbital make-up of the electronic states", "method": {"name": "r²SCAN, with Löwdin's projections of the states", "program": "our DFT code", "known_error": "In our tests on 61 crystals, our DFT code and VASP agreed within 0.05 eV on a centre and 1 point on a share nine times in ten, but another choice of orbitals often changes a share by 10 to 60% of itself, and typically moves a centre by 0.1 eV, or by 0.3 for an early metal's d and 0.7 for a metal's p."}, "notes": ["Our DFT code projects the states on free atoms' orbitals, made orthogonal by Löwdin's method, and our own script averages over energy, so counts and shares are approximate.", "A shell's centre is the mean energy of the middle 80% of its filled states, over all its element's atoms, and its marks are the means around their 10% and 90% points. Its count includes its share of the bonds, so a formally empty shell has one too.", "Energies are from the Fermi level, and states are counted down to −12 eV. A shell may have gaps between its marks, so its centre is a mean and needn't be a level. Weight in a distant band can pull a mark far out, and the centre too.", "Densities of states are of both spins, and are converged to about 5%, except beside narrow peaks and in dips. Those at the Fermi level are averaged over about 0.1 eV, so beside a steep edge they take in its tail.", "The rest of the states lies in shells that aren't named, such as most elements' outer s, or in no orbital, as between the atoms. Most metals' empty p shells aren't projected on, so their neighbours' counts and shares take in part of that weight.", "These states are calculated without spin–orbit coupling, which would split Pt 5d."], "structure": {"cell": {"a": 11.113, "c": 5.158}, "sites": [["Pt", "18f", 0.0475, 0.2392, 0.1585], ["Cu", "3a", 0, 0, 0], ["Cu", "3b", 0, 0, 0.5], ["Cu", "18f", 0.0452, 0.2304, 0.6576]], "relaxed_in": "r²SCAN", "starting_structure": "a calculated one from the Alexandria database"}, "values": {"filled_shells": {"Pt 5d": {"electrons_per_atom": 9.2, "centre_eV": -2.88, "lower_mark_eV": -5.2, "upper_mark_eV": -0.5}, "Cu 3d": {"electrons_per_atom": 9.7, "centre_eV": -2.3, "lower_mark_eV": -4.2, "upper_mark_eV": -0.9}}, "states_at_the_fermi_level_per_eV_per_atom": 0.59, "mean_states_per_eV_per_atom_in_ranges_from_the_fermi_level": {"−1.5 to 0 eV": 1.8, "−0.3 to 0 eV": 1.51, "0 to 0.3 eV": 0.29, "0 to 1.5 eV": 0.26}, "shares_at_the_fermi_level_percent": {"Pt 5d": 58, "Cu 3d": 32, "the rest": 10}, "states_at_the_fermi_level_per_eV_per_atom_of_its_element": {"Pt 5d": 0.8, "Cu 3d": 0.33}}, "ground_state": {"method": "r²SCAN", "program": "our DFT code", "energy_above_hull_meV_per_atom": 40, "magnetic_order": "none"}, "notes_on_the_results": {"notes": ["Within 1.5 eV of the Fermi level the density of states, per eV and atom and averaged over about 0.1 eV, is highest (3.53) at the lower end of that range. Within 1.5 eV of the Fermi level it is lowest (0.19) at +0.65 eV."]}, "run_times": {"this_property": ["Our DFT code, r²SCAN single point with density of states (14 atoms, 8×8×8 k-mesh, 15×15×15 k-mesh for the density of states): 2.5 min on 16 vCPUs (Intel Xeon)."]}}